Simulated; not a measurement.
{"formula": "HgIn2Se4", "space_group": "I-4", "property": "an insulator's quasiparticle gap, as photoemission measures it", "method": {"name": "G₀W₀, starting from the crystal as relaxed in r²SCAN+rVV10", "program": "dft", "settings": {"start": "HSE06"}, "as_run": ["G₀W₀ from HSE06, by the DFT code, on the structure that r²SCAN+rVV10 relaxed in the DFT code, with the screening's full dependence on frequency and without spin–orbit coupling or phonons."], "by_quantity": ["band gap, least direct gap: G₀W₀ from HSE06"], "in_general": "One step of many-body perturbation theory corrects a starting functional's band edges for screened exchange and correlation. Excitons, phonons and spin–orbit coupling, which usually lower absorption edges, are left out. Started from r²SCAN it averaged 0.1 eV above 24 simple solids' measured gaps, and started from HSE06 0.3, scattering by 0.2. From r²SCAN, shallow filled d levels left gaps too narrow, by 1.4 eV in CuCl and 0.5 in ZnO, probably partly because our basis is incomplete. The DFT code calculates the quasiparticle levels. Our own scripts extrapolate them in plane waves and k-points, interpolate the corrections onto the crystal's denser bands, and for heavy atoms may estimate spin–orbit coupling from its effect in r²SCAN."}, "notes": ["G₀W₀ from HSE06, by the DFT code, on the structure that r²SCAN+rVV10 relaxed in the DFT code, with the screening's full dependence on frequency and without spin–orbit coupling or phonons."], "values": {"band_gap_by_G₀W₀_from_HSE06_in_eV": 1.83, "least_direct_gap_by_G₀W₀_from_HSE06_in_eV": 1.83, "excess_of_the_least_direct_gap_over_the_band_gap_by_G₀W₀_from_HSE06_in_eV": 0}, "structure": {"cell": {"a": 5.877, "c": 11.575}, "sites": [["Hg", "2a", 0, 0, 0], ["In", "2b", 0, 0, 0.5], ["In", "2c", 0, 0.5, 0.25], ["Se", "8g", 0.2217, 0.2674, 0.639]], "relaxed_in": "r²SCAN+rVV10", "starting_structure": "a measured one from the Crystallography Open Database"}, "notes_on_the_results": {"notes": ["Band gap by G₀W₀: 1.83 eV, direct, at Γ.", "In HSE06, G₀W₀'s two edge states lie 1.45 eV apart. With bare exact exchange in place of HSE06's exchange and correlation they would lie 6.4 eV apart, so screening takes back 4.5 eV. The quasiparticles' weights Z are 0.78 at the top and 0.81 at the bottom.", "Convergence: 64 k-points, with the screening and the empty bands cut off at 100 eV, give an unconverged 1.73 eV. Extrapolating the mesh, from 32 and 64 points, changes that by +0.01 eV. Extrapolating the basis, by runs with harder PAW files and cutoffs of up to 260 eV on a coarser mesh, from r²SCAN, and by a remainder that is fitted to higher cutoffs in small cells, changes it by +0.08 eV. The numerical error is about ±0.06 eV, mostly from the basis.", "Spin–orbit coupling narrows r²SCAN's gap by 0.12 eV."], "on_the_method": {"caveats": ["The numerical error is about ±0.06 eV, mostly from the basis."], "uncertainty_of_the_calculation": {"band gap": "0.06 eV"}}}, "run_times": {"this_calculation": ["G₀W₀@HSE06 quasiparticle energies with their ground state, 2 runs (7 atoms, 509 bands, 100 eV screening cutoff): 40 s (32 k-points) and 70 s (4×4×4 k-mesh) on 16 vCPUs.", "G₀W₀@r²SCAN quasiparticle energies with their ground state, 3 runs (7 atoms, 4 k-points): from 26 s (509 bands, 100 eV screening cutoff) to 66 s (1,025 bands, 165 eV screening cutoff) on 4 vCPUs (Intel Xeon), summing to 2.2 min.", "G₀W₀@r²SCAN quasiparticle energies with their ground state (7 atoms, 4 k-points, 1,966 bands, 260 eV screening cutoff): 16 s on 16 vCPUs (AMD EPYC).", "r²SCAN+rVV10 single point with band energies (7 atoms, 128 k-points, bands at 11 k-points): 31 s on 4 vCPUs (Intel Xeon).", "r²SCAN single point, 2 runs (7 atoms): 7 s (4×4×4 k-mesh) and 12 s (200 k-points) on 4 vCPUs (Intel Xeon).", "r²SCAN single point with band energies, 2 runs (7 atoms, 4×4×4 k-mesh): 7 s (bands at 3 k-points) and 15 s (bands at 62 k-points) on 4 vCPUs (Intel Xeon).", "r²SCAN+SOC single point with band energies (7 atoms, 4×4×4 k-mesh, with a search for the band edges over many further k-points): 8 s on 16 vCPUs (AMD EPYC).", "Together these used 49 vCPU-minutes."]}}